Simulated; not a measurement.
{"material": "amorphous Nb₂O₅", "defect": "Co in place of Nb", "method": "These results are calculated by density functional theory, in the hybrid HSE06 unless a key names another functional. The film is modelled by 6 periodic cells, with no surface, which were chosen from 8 for a low energy and a wide gap. First the learned potential PET-MAD-S 1.6 quenched them from the melt at about 60 K/ps, with springs to keep hot anions from pairing. r²SCAN then aged each by keeping whichever of over 100 local disturbances lowered it, and r²SCAN+rVV10 relaxed it to zero stress. Plain r²SCAN then relaxed its atoms once more. Each site is a random Nb atom of a cell. The film only relaxes about the defect, and isn't melted or annealed with it, so an impurity that was there during growth may be bonded otherwise. Our plane-wave PAW DFT code relaxed each charge at fixed volume and spin, first in r²SCAN (500 eV) from distorted starts and from the neighbouring charges' structures, and then in HSE06 (450 eV) from the best of those, and at some sites also from the bond that two holes make in the cell with nothing added, at Γ. Spin–orbit coupling and zero-point motion are left out. Charged cells have Kumagai and Oba's correction, and vertical levels that of Gake et al., both in our own code, with the film's dielectric constants from perturbation theory in r²SCAN, at Γ in one to three of its cells. A carrier that is trapped away from the defect gets a point charge of its own, even in a neutral cell. Where such a neutral has one pair and no spin, the defect's point charge is shifted by the dipole of the ions' moves. With a distant carrier the correction is rough, and can be off by more than the error stated below.", "known_error": "In our tests, mostly on vacancies, H and main-group guests in oxides and nitrides, a site's thermodynamic level in HSE06 moved by 0.05 eV in VASP at the same structures (root mean square), by 0.2 in a cell four times as large, and by 0.2 with 60% more starts, which moved a mean of six sites by 0.1. Most hardly moved, and a few by 1 eV or more. Those starts moved HSE06's vertical levels by 0.4 eV, and formation energies in both HSE06 and r²SCAN by 0.2, apart from two sites in Si₃N₄. Where we compared them, HSE06's gaps of such cells lay from about 1.5 eV under measured ones (SiO₂ and AlN) to about 1 over (Nb₂O₅), so whether a level near an edge is in a real film's gap isn't settled.", "check_against_measurements": "In HSE06, eleven vertical levels in amorphous oxides were 0.9 eV from measured absorption, photoemission and detrapping energies (root mean square), which misses our bar of 0.6, though an absorption also has the attraction that these leave out. The error in a change was 1.2 eV, against 2.1 for predicting none. HSE06's thermodynamic levels in two silicate glasses failed against redox potentials in melts: under 80% of pairs were in order, and changes were worse than predicting none. A melt compensates each charge and these cells don't, and the errors follow the defect's charge, by about 1 eV for each unit.", "warnings": ["Some of these results are doubtful; see the notes after them."], "definitions": "A level is the Fermi level at which two relaxed charges are equal in energy, whatever barrier lies between them. A vertical level keeps the atoms of its first charge, and has no attraction between electron and hole. Each method's edges are its own highest filled and lowest empty levels of the same cell with nothing added. They can be tail states, and they and the film's own traps can lie on the miscoordinated atoms that a fast quench leaves. U is the level at which a charge gains an electron less that at which it loses one. It is given only at sites where every carrier is on or beside the defect, and the spin on the Co changes in both steps with no bond between anions made or broken, so its mean needn't be the difference of the mean levels. A carrier counts as spread if under about half of it lies in a sphere of 15 atoms' volume. So small a cell can't hold a shallow, hydrogen-like state. A state with no unpaired electron is spin-restricted. Each method has its own state of each charge, which is the lowest that it found before any correction, except that one with a spread carrier has to be 0.7 eV lower to count, and one with a carrier trapped elsewhere 0.5 eV. Charges that weren't tried can be lower, as the film itself can trap further carriers. A bond is any contact within 0.45 Å of the covalent radii's sum that no third atom bridges at over 80°. But two cations, or two anions, that have two N or O neighbours in common count as bonded only if they share a filled orbital near the gap. Formation energies have the Fermi level at the method's own valence edge, and exchange atoms with fcc Co and bcc Nb. They leave out what the glass itself gained, where undoing the defect shows a gain. If the Co held all the change, its formal valence would be the charge plus 5.", "charges_tried": ["0", "−1", "−2", "−3", "−4"], "sites": 6, "levels": [{"charges": "0/−1", "above_valence_edge_in_hse06_ev": null, "below_conduction_edge_in_hse06_ev": null, "above_valence_edge_by_site_in_hse06_ev": [null, null, null, null, null, null], "notes_on_hse06": ["At 4 of the 6 sites there is no value, as at charge 0 and −1 two holes may do better in the bond that they make in the cell with nothing added, which the search didn't settle.", "At 1 of the 6 sites there is no value, as at charge 0 two holes may do better in the bond that they make in the cell with nothing added, which the search didn't settle.", "At 1 of the 6 sites there is no value, as at charge −1 two holes may do better in the bond that they make in the cell with nothing added, which the search didn't settle."]}, {"charges": "−1/−2", "above_valence_edge_in_hse06_ev": null, "below_conduction_edge_in_hse06_ev": null, "above_valence_edge_by_site_in_hse06_ev": [null, null, null, 1.65, null, null], "above_valence_edge_in_r2scan_ev": null, "notes_on_hse06": ["At 5 of the 6 sites there is no value, as at charge −1 two holes may do better in the bond that they make in the cell with nothing added, which the search didn't settle."]}, {"charges": "−2/−3", "above_valence_edge_in_hse06_ev": {"mean": 2.28, "standard_deviation": 0.22, "sites": 6}, "below_conduction_edge_in_hse06_ev": {"mean": 2.03, "standard_deviation": 0.26, "sites": 6}, "above_valence_edge_by_site_in_hse06_ev": [2.39, 2.24, 2.06, 2.48, 2.52, 1.98], "above_valence_edge_in_r2scan_ev": {"mean": 1.98, "standard_deviation": 0.29, "sites": 6}}, {"charges": "−3/−4", "above_valence_edge_in_hse06_ev": {"mean": 4.23, "standard_deviation": 0.29, "sites": 6}, "below_conduction_edge_in_hse06_ev": {"mean": 0.08, "standard_deviation": 0.24, "sites": 6}, "above_valence_edge_by_site_in_hse06_ev": [4.14, 4.01, 4.68, 4.05, 4.0, 4.5], "above_valence_edge_where_all_carriers_are_on_or_beside_the_defect_in_hse06_ev": {"mean": 4.59, "standard_deviation": 0.13, "sites": 2}, "above_valence_edge_in_r2scan_ev": {"mean": 3.29, "standard_deviation": 0.12, "sites": 6}, "notes_on_hse06": ["At 4 of the 6 sites a carrier lies mainly on the film's atoms beyond the defect's first neighbours at charge −4, in a trap that the film has anyway or that the defect made.", "At 2 of the 6 sites it lies above the conduction edge, so charge −4 is at best metastable.", "At 1 of the 6 sites the spin changes on the atoms beside the Co, and hardly on the Co itself."]}, {"charges": "0/−2", "above_valence_edge_in_hse06_ev": null, "below_conduction_edge_in_hse06_ev": null, "above_valence_edge_by_site_in_hse06_ev": [null, null, null, null, 1.65, null], "above_valence_edge_in_r2scan_ev": null, "notes_on_hse06": ["At 5 of the 6 sites there is no value, as at charge 0 two holes may do better in the bond that they make in the cell with nothing added, which the search didn't settle.", "At 1 of the 6 sites a carrier lies mainly on the film's atoms beyond the defect's first neighbours at charge 0, in a trap that the film has anyway or that the defect made."]}], "vertical_levels": [{"from_charge": "−1", "to_charge": "0", "above_valence_edge_in_hse06_ev": null, "below_conduction_edge_in_hse06_ev": null, "above_valence_edge_by_site_in_hse06_ev": [null, null, null, 1.28, null, null], "notes_on_hse06": ["At 5 of the 6 sites there is no value, as a carrier lay away from the defect, the orbital nearest the gap wasn't the defect's, the changed state wasn't found on it, a calculation failed, or a relaxed state is in doubt. Any mean leaves such sites out."]}, {"from_charge": "−2", "to_charge": "−1", "above_valence_edge_in_hse06_ev": {"mean": 0.39, "standard_deviation": 0.36, "sites": 2}, "below_conduction_edge_in_hse06_ev": {"mean": 3.93, "standard_deviation": 0.38, "sites": 2}, "above_valence_edge_by_site_in_hse06_ev": [null, null, null, 0.65, 0.14, null], "notes_on_hse06": ["At 4 of the 6 sites there is no value, as a carrier lay away from the defect, the orbital nearest the gap wasn't the defect's, the changed state wasn't found on it, a calculation failed, or a relaxed state is in doubt. Any mean leaves such sites out."]}, {"from_charge": "−2", "to_charge": "−3", "above_valence_edge_in_hse06_ev": {"mean": 3.56, "standard_deviation": 0.35, "sites": 5}, "below_conduction_edge_in_hse06_ev": {"mean": 0.76, "standard_deviation": 0.28, "sites": 5}, "above_valence_edge_by_site_in_hse06_ev": [3.37, 3.33, 4.1, null, 3.72, 3.26], "notes_on_hse06": ["At 1 of the 6 sites there is no value, as a carrier lay away from the defect, the orbital nearest the gap wasn't the defect's, the changed state wasn't found on it, or a calculation failed. Any mean leaves such sites out."]}, {"from_charge": "−3", "to_charge": "−2", "above_valence_edge_in_hse06_ev": {"mean": 1.25, "standard_deviation": 0.27, "sites": 6}, "below_conduction_edge_in_hse06_ev": {"mean": 3.06, "standard_deviation": 0.31, "sites": 6}, "above_valence_edge_by_site_in_hse06_ev": [1.35, 1.22, 0.94, 1.58, 1.48, 0.94]}, {"from_charge": "−4", "to_charge": "−3", "above_valence_edge_in_hse06_ev": {"mean": 3.64, "standard_deviation": 0.23, "sites": 2}, "below_conduction_edge_in_hse06_ev": {"mean": 0.74, "standard_deviation": 0.14, "sites": 2}, "above_valence_edge_by_site_in_hse06_ev": [null, null, 3.8, null, null, 3.48], "notes_on_hse06": ["At 4 of the 6 sites there is no value, as a carrier lay away from the defect, the orbital nearest the gap wasn't the defect's, the changed state wasn't found on it, or a calculation failed. Any mean leaves such sites out."]}], "u_by_charge_in_hse06_ev": {"−3": {"mean": 2.62, "sites": 1}}, "states_in_hse06": [{"charge": "0", "sites_by_where_its_carriers_lie": null, "sites_where_the_lowest_charge_is_unknown_as_one_has_no_energy": 6, "sites_by_unpaired_electrons": null, "sites_by_element_with_most_spin": null, "sites_with_a_new_bond_between_anions": null, "spin_on_the_added_Co_where_the_state_has_unpaired_electrons": null, "bonds_of_the_added_Co": null, "formation_energy_in_r2scan_ev": null}, {"charge": "−1", "sites_by_where_its_carriers_lie": null, "sites_where_the_lowest_charge_is_unknown_as_one_has_no_energy": 6, "sites_by_unpaired_electrons": null, "sites_by_element_with_most_spin": null, "sites_with_a_new_bond_between_anions": null, "spin_on_the_added_Co_where_the_state_has_unpaired_electrons": null, "bonds_of_the_added_Co": null, "formation_energy_in_r2scan_ev": null}, {"charge": "−2", "sites_by_where_its_carriers_lie": {"on or beside the defect": 6}, "sites_where_the_lowest_charge_is_unknown_as_one_has_no_energy": 6, "sites_by_unpaired_electrons": {"4": 5, "0": 1}, "sites_by_element_with_most_spin": {"Co": 5}, "spin_on_the_added_Co_where_the_state_has_unpaired_electrons": {"mean": 3.15, "standard_deviation": 0.07, "sites": 5}, "bonds_of_the_added_Co": {"O": {"mean_number": 4.7, "mean_length_angstrom": 1.9}}, "formation_energy_in_r2scan_ev": {"mean": 10.55, "standard_deviation": 0.31, "sites": 6}}, {"charge": "−3", "sites_by_where_its_carriers_lie": {"on or beside the defect": 6}, "sites_where_the_lowest_charge_is_unknown_as_one_has_no_energy": 6, "sites_by_unpaired_electrons": {"3": 6}, "sites_by_element_with_most_spin": {"Co": 6}, "spin_on_the_added_Co_where_the_state_has_unpaired_electrons": {"mean": 2.74, "standard_deviation": 0.01, "sites": 6}, "bonds_of_the_added_Co": {"O": {"mean_number": 4.7, "mean_length_angstrom": 2.01}}, "formation_energy_in_r2scan_ev": {"mean": 12.54, "standard_deviation": 0.47, "sites": 6}}, {"charge": "−4", "sites_by_where_its_carriers_lie": {"some trapped elsewhere in the film": 4, "on or beside the defect": 2}, "sites_where_the_lowest_charge_is_unknown_as_one_has_no_energy": 6, "sites_by_unpaired_electrons": {"2": 5, "4": 1}, "sites_by_element_with_most_spin": {"Co": 6}, "the_guests_spin_and_bonds_are_of": "the 2 of these sites with no carrier elsewhere", "spin_on_the_added_Co_where_the_state_has_unpaired_electrons": {"mean": 2.35, "standard_deviation": 0.43, "sites": 2}, "bonds_of_the_added_Co": {"O": {"mean_number": 4.5, "mean_length_angstrom": 2.07}}, "formation_energy_in_r2scan_ev": {"mean": 15.83, "standard_deviation": 0.42, "sites": 6}}], "film": {"cells": 6, "atoms_in_a_cell": {"Nb": 30, "O": 75}, "atoms_of_all_its_cells_by_number_of_bonds_in_r2scan": {"Nb": {"4": 2, "5": 55, "6": 112, "7": 11}, "O": {"1": 3, "2": 316, "3": 127, "4": 4}}, "density_in_r2scan_rvv10_g_per_cm3": 4.32, "static_dielectric_constant_in_r2scan": 28.46, "electronic_dielectric_constant_in_r2scan": 4.97, "gap_in_hse06_ev": 4.31, "gap_in_r2scan_ev": 3.21, "cells_found_to_trap_one_hole_stably_with_nothing_added_in_hse06": "6 of 6", "level_of_that_hole_above_valence_edge_in_hse06_ev": {"mean": 1.13, "standard_deviation": 0.15, "sites": 6}, "cells_found_to_trap_one_electron_stably_with_nothing_added_in_hse06": "6 of 6", "level_of_that_electron_above_valence_edge_in_hse06_ev": {"mean": 3.94, "standard_deviation": 0.12, "sites": 6}}, "notes_on_the_results": {"warnings": ["A later check found that this learned potential's quench tends to leave Nb₂O₅ too open. We haven't tested how that affects the defects."]}, "run_times": ["a batch of r²SCAN relaxations in our DFT code, 166 runs (105 atoms): 14 to 1,128 s each on 16 vCPUs (AMD EPYC, Intel Xeon).", "a batch of HSE06 relaxations in our DFT code, 56 runs (105 atoms): 58 to 3,578 s each on 16 vCPUs (AMD EPYC).", "a batch of HSE06 single points in our DFT code, 6 runs (105 atoms): 392 to 1,126 s each on 16 vCPUs (AMD EPYC).", "a further HSE06 relaxation in our DFT code, 6 runs (105 atoms): 47 to 329 s each on 16 vCPUs (Intel Xeon).", "a further r²SCAN relaxation in our DFT code (105 atoms): 179 s on 16 vCPUs (Intel Xeon)."]}